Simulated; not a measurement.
{"formula": "CaLaNi4Ge2", "space_group": "P-6m2", "property": "relaxed structure and formation energy", "method": {"name": "r²SCAN", "program": "dft", "known_error": "On alloys and other crystals with few anions or none in our tests, it missed measured formation enthalpies by 0.05 eV per atom and volumes by 1.5% on average. Its competing phases and elements may have used any of our builds. Put on one zero, their energies agreed within 0.13 meV per atom in nine of ten, but about one magnetic run in fifty ended in another state."}, "notes": ["A learned potential took the relaxation's first steps, and DFT finished it. No distortion of lower symmetry was looked for, except any that an order of spins or orbitals brings, so the crystal may be unstable against one.", "The hull is built from a list of measured and predicted phases of these elements, in the same method. Most of those were relaxed by a learned potential and then loosely by DFT, which in a few left the potential's cell as it was.", "In our tests the cohesive energies of 22 transition metals missed by 0.4 eV per atom on average, and a compound carries its elements' errors in proportion.", "The states at the Fermi level are averaged over about 0.1 eV.", "A label such as Ni1 counts that element's sites, in the structure's order.", "Our list of phases has no other structure of this formula, so none was compared."], "values": {"formation_energy_eV_per_atom": -0.5, "energy_above_hull_meV_per_atom": 25, "cohesive_energy_eV_per_atom": 4.55, "band_gap_eV": 0.0, "states_at_fermi_level_per_eV_per_atom": 0.58, "unenhanced_sommerfeld_coefficient_mJ_per_K2_per_mol_of_atoms": 1.36, "density_g_per_cm3": 6.55, "volume_Å3_per_atom": 17.73, "magnetic_order": "none", "dimensions_of_bonding": 3, "is_polar": false, "nearest_neighbours_Å": {"Ni–Ge": 2.39, "Ca–Ni": 2.85, "La–Ni": 2.87}, "neighbours": {"Ca": "8 Ni (2 at 2.85 and 6 at 3.12 Å) and 6 Ge at 3.37 Å", "La": "8 Ni (2 at 2.87 and 6 at 3.13 Å) and 6 Ge at 3.44 Å", "Ni1": "3 Ge at 2.40 Å, 3 Ni at 2.49 Å, 1 Ca at 2.85 Å and 3 La at 3.13 Å", "Ni2": "3 Ge at 2.39 Å, 3 Ni at 2.49 Å, 1 La at 2.87 Å and 3 Ca at 3.12 Å", "Ge": "6 Ni (3 at 2.39 and 3 at 2.40 Å), 3 Ca at 3.37 Å and 3 La at 3.44 Å [distorted icosahedron]"}, "lowest_mixture_of_other_formulas": [{"formula": "LaNi4Ge", "space_group": "Cmmm", "share_of_atoms": 0.412, "formation_energy_eV_per_atom": -0.419, "structure_is_by_analogy": true}, {"formula": "Ca4Ni4Ge3", "space_group": "Cmcm", "share_of_atoms": 0.206, "formation_energy_eV_per_atom": -0.534, "structure_is_from": "the Materials Project"}, {"formula": "La3Ni4Ge4", "space_group": "Immm", "share_of_atoms": 0.206, "formation_energy_eV_per_atom": -0.739, "structure_is_by_analogy": true}, {"formula": "Ca2Ni3Ge2", "space_group": "Pmma", "share_of_atoms": 0.175, "formation_energy_eV_per_atom": -0.512, "structure_is_from": "the Materials Project"}], "energy_above_that_mixture_meV_per_atom": 25}, "structure": {"cell": {"a": 4.083, "c": 9.822}, "sites": [["Ca", "1a", 0, 0, 0], ["La", "1d", "1/3", "2/3", 0.5], ["Ni", "2g", 0, 0, 0.2899], ["Ni", "2h", "1/3", "2/3", 0.2076], ["Ge", "2i", "2/3", "1/3", 0.2445]], "relaxed_in": "r²SCAN", "before_relaxation": {"source": "a calculated one from the Open Quantum Materials Database", "space_group": "P-6m2", "cell": {"a": 4.109, "c": 9.837}, "sites": [["Ca", "1a", 0, 0, 0], ["La", "1d", "1/3", "2/3", 0.5], ["Ni", "2g", 0, 0, 0.2919], ["Ni", "2h", "1/3", "2/3", 0.2033], ["Ge", "2i", "2/3", "1/3", 0.2463]]}}, "notes_on_the_results": {"notes": ["The formation energy is relative to fcc Ca, double hcp La, ferromagnetic fcc Ni and diamond Ge.", "No lower state came from starting with parallel or opposed spins."]}, "run_times": {"relaxation_and_ground_state": ["The learned potential PET-OMat, first guess at the structure, which DFT may not use (8 atoms): 7 s on 4 vCPUs (Intel Xeon).", "r²SCAN single point, 11 runs: from 13 s (8 atoms, 324 k-points, light settings) to 46 s (16 atoms, 162 k-points, spin-polarised, light settings) on 4 vCPUs, summing to 4.2 min.", "r²SCAN single point (16 atoms, 200 k-points, spin-polarised, light settings): 17 s on 16 vCPUs (AMD EPYC).", "r²SCAN relaxation (8 atoms, 324 k-points, 5 steps): 22 s on 4 vCPUs (AMD EPYC).", "r²SCAN relaxation (8 atoms, 720 k-points, 4 steps): 10 s on 16 vCPUs (AMD EPYC).", "r²SCAN single point with band energies (8 atoms, 400 k-points, bands at 138 k-points): 35 s on 4 vCPUs (AMD EPYC).", "Together these used 28 vCPU-minutes."]}}